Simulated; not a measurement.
{"formula": "V3Sb(PO4)6", "space_group": "P1", "property": "band gap and magnetic moments under pressure", "method": {"name": "r²SCAN, from cells of slightly less and more volume with the shape and atoms relaxed, at 0 K", "program": "dft", "known_error": "In our tests of r²SCAN on nine mostly stiff crystals without moments, the gap's dE/d ln V was on average 1.0 eV from the measured one and its dE/dP 7 meV per GPa, though a soft crystal's error per GPa can be many times that, and those tests say nothing of a magnet's slopes."}, "notes": ["The slopes leave out spin–orbit coupling, which can change them.", "The remaining notes are on the crystal's structure and ground state.", "r²SCAN can choose the wrong magnetic order, or give one to a crystal that really has none."], "caution": "Some of these results are doubtful; see the notes after them.", "values": {"gap_slope_with_pressure_meV_per_GPa": -13.5, "gap_slope_with_log_volume_eV": 0.82, "least_direct_gap_slope_with_log_volume_eV": 0.77, "log_moment_slope_with_log_volume": 0.17, "hydrostatic_bulk_modulus_GPa": 61.1}, "structure": {"cell": {"a": 8.293, "b": 8.331, "c": 8.68, "alpha": 61.4, "beta": 61.88, "gamma": 60.16}, "sites": [["V", "1a", 0, 0, 0], ["V", "1a", 0.2125, 0.2191, 0.3569], ["V", "1a", 0.7179, 0.7203, 0.8423], ["Sb", "1a", 0.5028, 0.5036, 0.4879], ["P", "1a", 0.1033, 0.3961, 0.6682], ["P", "1a", 0.3275, 0.8939, 0.1666], ["P", "1a", 0.3888, 0.831, 0.675], ["P", "1a", 0.6132, 0.3213, 0.1738], ["P", "1a", 0.8273, 0.106, 0.6728], ["P", "1a", 0.8928, 0.6123, 0.1709], ["O", "1a", 0.0152, 0.113, 0.5113], ["O", "1a", 0.0485, 0.4105, 0.2015], ["O", "1a", 0.0569, 0.2273, 0.8406], ["O", "1a", 0.0954, 0.3901, 0.4998], ["O", "1a", 0.1274, 0.9612, 0.1433], ["O", "1a", 0.2297, 0.8538, 0.8558], ["O", "1a", 0.3095, 0.3756, 0.6457], ["O", "1a", 0.3289, 0.0401, 0.2206], ["O", "1a", 0.3414, 0.6933, 0.3234], ["O", "1a", 0.3693, 0.0223, 0.5193], ["O", "1a", 0.3731, 0.6747, 0.6386], ["O", "1a", 0.411, 0.322, 0.2164], ["O", "1a", 0.4846, 0.8721, 0.987], ["O", "1a", 0.5891, 0.7535, 0.6999], ["O", "1a", 0.6314, 0.326, 0.3414], ["O", "1a", 0.652, 0.4891, 0.0041], ["O", "1a", 0.6657, 0.3119, 0.6494], ["O", "1a", 0.7017, 0.6267, 0.3361], ["O", "1a", 0.7642, 0.959, 0.6827], ["O", "1a", 0.7669, 0.1268, 0.146], ["O", "1a", 0.8475, 0.6676, 0.9969], ["O", "1a", 0.862, 0.0502, 0.8526], ["O", "1a", 0.9575, 0.5906, 0.6974], ["O", "1a", 0.9579, 0.7656, 0.1499]], "relaxed_in": "r²SCAN", "starting_structure": "a calculated one from the Materials Project"}, "ground_state": {"method": "r²SCAN", "program": "dft", "energy_above_hull_meV_per_atom": 9, "band_gap_eV": 0.3, "band_gap_with_spin_orbit_eV": 0.3, "magnetic_order": "ferromagnetic"}, "notes_on_the_results": {"notes": ["With 1% less and more volume (steps of 0.01 in ln V), and the shape and atoms relaxed, in the same magnetic order, the pressure changes by +0.63 and −0.60 GPa, which is a bulk modulus of 61.1 GPa. Each 1% of volume changes a by 0.33%, b by 0.33% and c by 0.38%, and the angles too.", "The r²SCAN gap changes by −8 meV when squeezed and by +8 meV when stretched, so dE/d ln V is 0.82 eV and dE/dP is −13.5 meV per GPa.", "The least direct gap changes by −7 meV when squeezed and by +8 meV when stretched, so its dE/d ln V is 0.77 eV and its dE/dP is −12.5 meV per GPa.", "The integral of the spin density's size, which is 0.08 μB per atom, changes by −0.18% when squeezed and by +0.17% when stretched, so d ln m/d ln V is 0.17. The net moment doesn't change.", "A slope of under 1 eV in the volume is within the method's error, so even its sign is unsure.", "The remaining notes are on the crystal's structure and ground state.", "The crystal's relaxation began in space group R3 with 34 atoms in the primitive cell, and didn't keep that symmetry.", "Without a U, the gap in r²SCAN of a compound with moments on an open d shell can be several times too narrow."]}, "run_times": {"this_property": ["r²SCAN relaxation in a fixed cell, 9 runs (68 atoms, 60 k-points, spin-polarised): from 5.7 min (2 steps) to 21 min (9 steps) on 16 vCPUs (AMD EPYC), summing to 2.5 h.", "r²SCAN single point, 3 runs (34 atoms, spin-polarised): from 2.0 min to 2.3 min (both of those: 5×5×5 k-mesh) on 16 vCPUs (AMD EPYC), summing to 6.6 min.", "r²SCAN single point with band energies, 3 runs (34 atoms, spin-polarised): from 2.2 min to 2.6 min (both of those: 5×5×5 k-mesh, bands at 54 k-points) on 16 vCPUs (AMD EPYC), summing to 7.1 min.", "Together these used 43 vCPU-hours."]}}